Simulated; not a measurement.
{"material": "amorphous In₂O₃", "nominal_atomic_percent": {"In": 40.0, "O": 60.0}, "how_its_cells_were_made": "The learned potential PET-MAD-S 1.6 cooled 6 melts of about 100 atoms (starting temperature 3200 to 3800 K) at 70 to 630 K/ps, with its pressure corrected to DFT's, to 45% of their starting temperature, and then to 300 K in a few ps. VASP, in r²SCAN+rVV10 without spin, then relaxed each glass's atoms and volume at 0 K. Springs kept the hot anions from pairing. So fast a quench leaves more disorder than a real glass has, and the composition may really crystallise or unmix.", "cell": "Number 1 of 6. One cell's values scatter about the glass's.", "atoms_in_the_cell": {"In": 40, "O": 60}, "structure": {"method": "A learned potential's quench, last relaxed in r²SCAN+rVV10 by our DFT code.", "cubic_cell_side_angstrom": 11.073, "positions_angstrom": {"In": [[3.89, 3.33, 0.57], [0.19, 8.21, 6.86], [8.08, 0.59, 3.59], [5.75, 5.82, 2.79], [9.03, 9.51, 1.1], [1.31, 2.99, 9.35], [0.77, 7.61, 1.71], [6.8, 1.54, 8.73], [5.91, 9.03, 2.86], [6.09, 0.85, 0.86], [9.49, 4.09, 8.64], [5.16, 2.65, 3.63], [4.06, 6.87, 0.11], [8.21, 3.74, 2.91], [7.3, 3.62, 6.06], [2.94, 10.93, 2.39], [8.33, 6.66, 7.45], [8.07, 9.52, 6.11], [0.05, 10.23, 3.77], [5.0, 10.78, 5.79], [0.41, 4.3, 1.52], [5.55, 5.19, 8.7], [1.99, 5.34, 7.21], [9.54, 1.3, 6.44], [10.75, 5.41, 5.03], [1.03, 10.23, 10.21], [8.29, 6.22, 0.26], [6.25, 9.27, 9.31], [5.37, 6.91, 5.83], [2.72, 8.37, 4.6], [1.6, 2.26, 4.77], [3.8, 0.25, 9.84], [9.54, 1.59, 0.38], [1.65, 0.0, 7.23], [0.4, 6.71, 9.87], [3.53, 8.03, 8.09], [2.65, 4.92, 3.75], [9.38, 9.66, 9.06], [8.7, 7.35, 3.62], [4.15, 2.62, 6.79]], "O": [[4.98, 7.5, 1.79], [0.14, 9.95, 8.16], [10.36, 5.83, 0.38], [8.64, 2.4, 4.78], [1.54, 3.31, 2.96], [4.03, 6.07, 7.32], [3.25, 0.81, 6.21], [1.86, 1.01, 9.16], [4.9, 1.96, 10.39], [1.16, 6.83, 5.63], [9.27, 5.39, 3.68], [5.29, 10.23, 10.89], [3.87, 6.55, 4.32], [5.51, 11.03, 8.1], [10.09, 10.84, 10.65], [5.79, 1.77, 5.53], [9.75, 3.17, 1.66], [7.98, 7.72, 1.68], [8.01, 8.79, 10.32], [4.27, 4.37, 2.36], [9.69, 0.21, 2.22], [2.51, 10.79, 0.42], [6.95, 8.32, 7.43], [7.92, 5.47, 9.35], [2.84, 3.6, 8.04], [4.71, 4.99, 10.56], [4.3, 1.49, 2.03], [3.57, 3.29, 4.88], [1.46, 0.6, 3.6], [8.41, 10.92, 7.67], [9.93, 7.59, 8.43], [10.2, 8.58, 2.83], [0.92, 5.92, 2.91], [6.95, 2.04, 2.51], [7.64, 1.31, 10.6], [6.47, 4.31, 4.2], [2.06, 6.81, 0.2], [1.63, 7.24, 8.24], [4.22, 9.94, 3.78], [2.8, 9.8, 8.77], [11.04, 8.52, 11.02], [9.28, 7.81, 5.69], [1.24, 9.59, 5.63], [1.89, 3.62, 0.15], [5.83, 3.25, 7.87], [7.2, 5.0, 1.52], [9.48, 10.75, 5.04], [10.35, 2.64, 9.82], [7.16, 10.4, 1.99], [6.63, 5.58, 6.82], [4.23, 8.72, 6.2], [8.35, 2.57, 7.65], [0.47, 1.59, 6.45], [9.32, 4.94, 6.64], [6.76, 10.25, 4.72], [1.25, 4.23, 5.55], [6.6, 7.4, 4.14], [5.06, 7.53, 9.45], [0.4, 4.89, 8.68], [1.81, 9.04, 2.83]]}}, "density": {"method": "The volume that VASP's r²SCAN+rVV10 gave after the learned potential's quench.", "known_error": "It was 4% from the measured density (root mean square) in 45 oxide glasses and dense films.", "g_per_cm3": 6.79}, "thermal_conductivity": {"method": "Calculated by the harmonic theory of Allen and Feldman, in r²SCAN+rVV10 without spin, by our plane-wave PAW DFT code. That relaxed the cell's atoms again at its volume, to 0.003 eV/Å, and found its force constants by perturbation theory, at 500 eV and Γ. They were interpolated to 4×4×4 wavevectors, with the long-ranged forces of the Born charges. A mode's diffusivity sums its couplings to the others by the heat flux, and we gave that sum's delta function a Gaussian's standard deviation of 0.96 meV, which is four spacings of the lower half of the modes. The modes have Bose–Einstein statistics, and the structure is frozen at every temperature. Anharmonicity, the long free paths of sound waves, any electrons' heat and a film's interfaces are left out.", "known_error": "It usually reads low, and it failed its check on films. For about 55 bulk oxide glasses at room temperature, it gave a median 0.8 of the measured value, and 0.65 to 1.1 for eight in ten. About a quarter of those were measured as diffusivities, which we multiplied by our own heat capacities. For 19 oxide and nitride films the median was 0.8 too, but that range was 0.5 to 1.6, and it predicted the changes between one laboratory's films no better than assuming none. In–Zn and In–Ga–Zn oxides read 0.45 to 0.75, and no oxide of Hf or Zr could be checked. Other temperatures are nearly unchecked, and the cold values can be much lower still, as Si₃N₄'s was at 100 K.", "at_300_k_w_per_m_k": 0.805, "along_x_y_and_z_at_300_k_w_per_m_k": [0.805, 0.8, 0.809], "by_temperature_w_per_m_k": {"100 K": 0.463, "150 K": 0.603, "200 K": 0.697, "250 K": 0.761, "300 K": 0.805, "400 K": 0.856, "500 K": 0.884, "600 K": 0.9}}, "dielectric_response": {"method": "Perturbation theory in r²SCAN+rVV10 by our DFT code, on a shifted 2×2×2 mesh, with the ions' part from the harmonic modes at Γ. One soft mode can dominate that part in a cell.", "known_error": "These weren't themselves checked against measurements. In 356 oxide cells both constants were a median 2% above those of a method in VASP, whose static constant erred by about 25% against measured oxides. That one was 1.6 to 1.8 times too high for five of nine films with much La or Zr, and only 0.4 to 0.6 of the four highest measured constants, those of Nb₂O₅, SrTa₂O₆, LaLuO₃ and a bismuth borate.", "electronic_dielectric_constant": 4.5, "static_dielectric_constant": 17.8, "mean_born_charges_e": {"In": 3.23, "O": -2.16}}, "notes_on_the_results": {"remarks": ["3 of the 6 melts showed Bragg peaks at first, and ended amorphous only when cooled again, faster."]}, "run_times": ["r²SCAN+rVV10 relaxation, perturbation theory with a field and Allen–Feldman sums in our DFT code (100 atoms): 684 s on 16 vCPUs (AMD EPYC)."]}